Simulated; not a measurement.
{"formula": "ScPdAuGa", "space_group": "F-43m", "property": "optical response and colour of a metal", "method": {"name": "r²SCAN", "program": "dft", "known_error": "In our tests on 21 metals, its reflectance near 633 nm missed the measured one by 4 percentage points in the median, but by 19 to 28 in copper, TiN and AuAl₂, and in an earlier test by 38 in VN."}, "notes": ["The spectrum is that of independent particles, without local fields or spin–orbit coupling. The free electrons' damping isn't calculated, but taken as 0.1 eV. The transitions between bands are smeared by 0.1 eV, and their lifetimes, which would smooth peaks and dips, are left out.", "A reflectance is a flat surface's at normal incidence, and the colour is that of its mirror reflection in daylight. They and ε are means over polarisations. The film is free-standing and has that mean ε, and the sunlight is AM1.5G. The sphere is far smaller than the wavelength, and a value for a range is a mean over photon energy. The dip is the lowest clear local minimum from 390 to 750 nm, and its place is only rough.", "r²SCAN puts the filled d bands of Au too high, so any transitions from them begin too low, in a true metal by some tenths of an eV.", "The lowest plasmon is taken as the first energy at which ε₁ rises through zero with an ε₂ under 2, or under 5 if that zero is sharp. The strongest peak of energy loss can lie far higher. Over 8 eV ε₁ often grazes zero, so the plasmon can be many eV wide, and another zero could have counted. Its energy hasn't been tested against measurement."], "values": {"unscreened_plasma_energy_of_free_electrons_eV": 5.7, "lowest_plasmon_eV": 12.9, "interband_onset_eV": null, "reflectance_percent": {"450 nm": 32, "550 nm": 49, "633 nm": 67, "650 nm": 68}, "permittivity_at_633_nm": {"ε1": -9.2, "ε2": 9.0}, "dip_in_reflectance": {"wavelength_nm": 440, "reflectance_percent": 32}, "interband_ε2": {"0.5 eV": 87, "0.75 eV": 36, "1 eV": 24, "1.25 eV": 32, "1.5 eV": 18, "2 eV": 8.0, "3 eV": 8.5, "5 eV": 9.9}, "plasmonic_quality_−ε1/ε2_at_633_nm": 1.0, "colour_CIELAB": {"L*": 77, "a*": 8, "b*": 22, "C*": 23}, "sunlight_absorbed_by_an_opaque_piece_percent": 36, "daylight_through_a_10_nm_film_percent": 48, "absorption_of_a_small_sphere_in_water_um2_per_um3": {"400 to 700 nm": 26, "700 to 1350 nm": 4.3}, "mean_interband_ε2_from_800_to_2500_nm": 37}, "structure": {"cell": {"a": 6.449}, "sites": [["Sc", "4a", 0, 0, 0], ["Pd", "4c", 0.25, 0.25, 0.25], ["Au", "4d", 0.75, 0.75, 0.75], ["Ga", "4b", 0.5, 0.5, 0.5]], "relaxed_in": "r²SCAN", "starting_structure": "a calculated one from the Open Quantum Materials Database"}, "ground_state": {"method": "r²SCAN", "program": "dft", "energy_above_hull_meV_per_atom": 90, "magnetic_order": "none"}, "notes_on_the_results": {"notes": ["The mean ε₁ first rises through zero at 2.57 eV, but with an ε₂ of 6.9 that is too damped to count as a plasmon. The lowest zero that is sharp, or has little loss, is the plasmon at 12.90 eV.", "Up to 8 eV, the mean ε₂ of the transitions between bands has local peaks of 87 at 0.5 eV, 38 at 1.2 eV, 12 at 4.1 eV and 12 at 5.2 eV. It is already over 1 at 0.3 eV, the lowest energy that is looked at, so no onset is given. A clear window, in which it stays under 1 just above the plasmon, is looked for only where the plasmon lies under 5 eV.", "Between 0.5 and 5 eV, a small sphere of it in water absorbs with its most prominent peak at 2.28 eV, where its cross-section for each volume is 35 μm² per μm³ and ε is −3.0 + 6.9i. The sphere's plasmon needs ε₁ near −3.5 and a small ε₂."]}, "run_times": {"this_property": ["r²SCAN single point with independent-particle optics (4 atoms, 1,024 k-points, 63 bands, k·p interpolation between the k-points): 17 s on 4 vCPUs (AMD EPYC)."]}}